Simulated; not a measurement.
{"series": "CH3C(CH2)NC(CH3)NC(CH2)CH2*, on the clean faces of conductors", "what_changes": "the face", "about": "These values are gathered from the members' own records, and the series may have further members that aren't given here. A pair of members is compared in the methods that have both. The methods disagree on it if two put it in opposite orders, each by more than any stated margin, and it's otherwise too close to tell if one is within that margin. Signs are counted likewise. A percentage is null where the mean size is within the margin. Agreement between methods doesn't show that they're right.", "quantities": [{"quantity": "the energy of 8 CH4(g) + 2 NH3(g) → CH3C(CH2)NC(CH3)NC(CH2)CH2* + 13 H2(g), in eV", "methods_and_checks": ["Plane-wave PAW DFT. rev-vdW-DF2 made the structures and vibrations, from starts that learned potentials proposed, and r²SCAN+rVV10, optB88-vdW and RPBE are single points on those structures. optB88-vdW is close kin to rev-vdW-DF2, so their agreement shows little, and RPBE has no dispersion, so it binds large fragments too weakly. A star marks what is adsorbed. Each fragment is alone in its cell on a clean face, where a film that grows is crowded and rough. Energies are electronic, with no zero-point energy unless they say so. Against 9 binding energies of H, O and small molecules on Ru, Rh and Ir, derived from measurements, the mean absolute error was 0.33 eV (29% of the mean size) in rev-vdW-DF2, 0.49 (43%) in r²SCAN+rVV10, 0.33 (29%) in optB88-vdW and 0.29 (25%) in RPBE. In rev-vdW-DF2, all of them were too strong. RPBE's error is mostly that of NH₃ and two alkanes, which it binds too weakly or not at all. In rev-vdW-DF2, 7 differences between them of over 0.2 eV (0.61 on average) were 25% off, and 100% had the right sign. So rev-vdW-DF2 missed our pass mark (0.2 eV and 25%, with differences under 50% off and 85% right in sign). Trends between faces are barely tested. No measured case had a halogen, a precursor or a large ligand, or was on Mo or a compound."], "members": [{"member": "Cu(111)", "rev-vdW-DF2": 8.62, "r²SCAN+rVV10": 9.25, "optB88-vdW": 8.42, "RPBE": 12.16}, {"member": "δ-Ni₂Si(100)", "rev-vdW-DF2": 6.82, "r²SCAN+rVV10": 7.64, "optB88-vdW": 6.8, "RPBE": 10.37}], "agreement": {"margin": 0.05, "all methods but RPBE": {"on_each_member's_sign": {"agree": 2, "disagree": 0}, "on_each_pair's_order": {"agree": 1, "disagree": 0}}, "all methods": {"on_each_member's_sign": {"agree": 2, "disagree": 0}, "on_each_pair's_order": {"agree": 1, "disagree": 0}}, "r²SCAN+rVV10 against rev-vdW-DF2": {"on_each_member's_sign": {"agree": 2, "disagree": 0}, "on_each_pair's_order": {"agree": 1, "disagree": 0}, "mean_difference": 0.725, "mean_absolute_difference_as_percent_of_the_mean_size": 9.4, "mean_absolute_difference_in_changes_between_members_as_percent_of_their_mean_size": 10.6}, "optB88-vdW against rev-vdW-DF2": {"on_each_member's_sign": {"agree": 2, "disagree": 0}, "on_each_pair's_order": {"agree": 1, "disagree": 0}, "mean_difference": -0.11, "mean_absolute_difference_as_percent_of_the_mean_size": 1.4, "mean_absolute_difference_in_changes_between_members_as_percent_of_their_mean_size": 10.0}, "RPBE against rev-vdW-DF2": {"on_each_member's_sign": {"agree": 2, "disagree": 0}, "on_each_pair's_order": {"agree": 1, "disagree": 0}, "mean_difference": 3.54, "mean_absolute_difference_as_percent_of_the_mean_size": 45.9, "mean_absolute_difference_in_changes_between_members_as_percent_of_their_mean_size": 0.6}}}]}